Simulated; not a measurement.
{"formula": "ScNi2RuB", "space_group": "P4/mmm", "property": "electric field gradients and quadrupole couplings", "method": {"name": "r²SCAN", "program": "our DFT code", "known_error": "In our tests on 74 crystals, 83 quadrupole couplings of various elements lay typically 10% from the measured ones, and within 25% four times in five, though small ones can be far off."}, "notes": ["The gradients are for atoms at rest. Vzz is the tensor's principal value of largest size. A coupling is the size of eQVzz/h, for the isotope's tabulated quadrupole moment Q (Stone, IAEA, INDC(NDS)-0833, 2021).", "The gradient at Ni is less sure than the known error says. In our repeats of gradients over 0.3 × 10²¹ V/m² that passed our other checks, our DFT code's and VASP's sizes differed by over a quarter at 17 of 48 sites of Ni and 12 of 44 of Ir, against 4% of all others."], "caution": "Some of these results are doubtful; see the notes after them.", "structure": {"cell": {"a": 3.871, "c": 4.078}, "sites": [["Sc", "1a", 0, 0, 0], ["Ni", "2e", 0, 0.5, 0.5], ["Ru", "1c", 0.5, 0.5, 0], ["B", "1d", 0.5, 0.5, 0.5]], "relaxed_in": "r²SCAN", "starting_structure": "a calculated one from the Open Quantum Materials Database"}, "values": {"sites": {"Sc": {"Vzz_1e21_V_per_m2": 2.27, "asymmetry": 0.0, "isotope": "45Sc", "quadrupole_coupling_size_MHz": 12.1, "highest_NQR_line_MHz": 2.59}, "Ni": {"Vzz_1e21_V_per_m2": 1.26, "asymmetry": 0.97, "isotope": "61Ni", "quadrupole_coupling_size_MHz": 4.95, "highest_NQR_line_MHz": 2.84}, "Ru": {"Vzz_1e21_V_per_m2": -9.38, "asymmetry": 0.0, "isotope": "101Ru", "quadrupole_coupling_size_MHz": 104, "highest_NQR_line_MHz": 31.3}, "B": {"Vzz_1e21_V_per_m2": -0.17, "asymmetry": 0.0, "Vzz_axis": "along c (towards a neighbouring Ru)", "isotope": "11B", "quadrupole_coupling_size_MHz": 0.165, "highest_NQR_line_MHz": 0.083}}}, "ground_state": {"method": "r²SCAN", "program": "our DFT code", "energy_above_hull_meV_per_atom": 30, "magnetic_order": "none"}, "notes_on_the_results": {"notes": ["By Löwdin's projections, B's p orbital along the axis of Vzz holds 0.95 electrons, and the two across it 0.96 each on average. These counts move charge from anions to cations, so they compare only between sites with like neighbours, and to about 0.03 electron. In our tests an imbalance of under 0.2 electron followed the gradient poorly.", "At Sc, Ni and Ru, a coarser mesh of k-points may change the gradient by up to a quarter, or by 0.04 × 10²¹ V/m² where it is small.", "Where the asymmetry is near 1, Vzz's sign and axis say little."]}, "run_times": {"this_property": ["Our DFT code, r²SCAN single point with electric field gradients, 2 runs (5 atoms): 21 s (3,042 k-points) and 35 s (6,300 k-points) on 4 vCPUs (AMD EPYC).", "Our DFT code, r²SCAN single point (5 atoms, 1,400 k-points): 11 s on 4 vCPUs (AMD EPYC).", "Together these used 4.5 vCPU-minutes."]}}